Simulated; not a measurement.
{"formula": "GaAl7O12", "space_group": "R-3", "property": "surface energy and band edges", "of": {"face": "(0 1 -1 2)", "termination": "half a plane of O, with 4 O at 0.75 Å and 4 Al at 1.02 Å beneath it as cut"}, "method": {"name": "r²SCAN on a slab, with HSE06 for the band edges that are marked so", "program": "dft", "known_error": "In our tests on ten faces, ionisation energies were on average 0.4 eV off in HSE06 and 0.8 in r²SCAN, and up to 1.1 and 1.7 too low (MgO), and seven faces' affinities 0.3 and 0.4 eV off on average, and up to 0.9 and 1.2; the surface energy is untested."}, "notes": ["The band edges are the crystal's own, and leave out the face's states in the gap.", "The cut leaves half of one plane on each side, and a face that ends in a whole plane can have very different values.", "The cut breaks 20.8 Al–O (1.86 to 1.99 Å) and 3.0 Ga–O (1.90 Å) bonds per nm², for the two new faces together.", "The slab is bare and stoichiometric. A learned potential (PET-OMat) chose its cut and starting positions, from which r²SCAN relaxed it, with its middle held. A reconstruction may have been missed.", "The remaining notes are on the crystal's structure and ground state.", "The gap in r²SCAN is typically 20 to 30% too narrow, by our tests."], "caution": "Some of these results are doubtful; see the notes after them.", "values": {"surface_energy_J_per_m2": 2.25, "ionisation_energy_eV": 8.93, "electron_affinity_eV": 2.57, "ionisation_energy_hse06_eV": 9.69, "electron_affinity_hse06_eV": 2.28, "gap_at_face_eV": 2.44, "filled_surface_states_above_valence_top_eV": 2.12, "empty_surface_states_below_conduction_bottom_eV": 1.8, "tensile_surface_stress_averaged_over_directions_N_per_m": 2.2, "outer_atoms_move_out_from_slab_middle_A": {"O": 0.0}}, "structure": {"cell": {"a": 9.575, "c": 13.056}, "sites": [["Ga", "6c", 0, 0, 0.1435], ["Al", "6c", 0, 0, 0.3511], ["Al", "18f", 0.0017, 0.5011, 0.1475], ["Al", "18f", 0.0024, 0.5004, 0.3514], ["O", "18f", 0.0005, 0.347, 0.7513], ["O", "18f", 0.0025, 0.1565, 0.2523], ["O", "18f", 0.0138, 0.179, 0.5833], ["O", "18f", 0.0139, 0.8276, 0.0815]], "relaxed_in": "r²SCAN", "starting_structure": "an ordered model of a disordered alloy, made by putting other elements into a structure from the Materials Project or the Crystallography Open Database and relaxing it with the learned potential PET-OMat", "slab": {"atoms": 120, "thickness_A": 15.4, "surface_cell": {"a": 7.04, "b": 9.58, "gamma": 90.0}}}, "ground_state": {"method": "r²SCAN", "program": "dft", "energy_above_hull_meV_per_atom": 8, "magnetic_order": "none"}, "notes_on_the_results": {"notes": ["The gap is wider than any in our tests, so the band edges may be off by more than in those.", "Another cut of this face gives 2.35 J/m².", "Another cut of this face gives 2.23 J/m²."]}, "run_times": {"this_property": ["The learned potential PET-OMat, first guess at the structure, which DFT may not use (40 atoms): 9 s on 4 vCPUs (AMD EPYC).", "The learned potential PET-OMat, screening and relaxations of candidate slabs, 4 runs: from 99 s (at most 128 atoms, 1 face) to 11 min (at most 200 atoms, 8 faces) on 16 vCPUs, summing to 18 min.", "r²SCAN relaxation in a fixed cell, 12 runs (cell with vacuum): from 20 s (80 atoms, 9 k-points, 5 steps) to 48 s (200 atoms, 4 k-points, 5 steps) on 16 vCPUs (AMD EPYC), summing to 6.4 min.", "r²SCAN single point, 19 runs: from 6 s (40 atoms, 54 k-points) to 48 s (200 atoms, 9 k-points, cell with vacuum) on 16 vCPUs (AMD EPYC), summing to 6.2 min.", "r²SCAN single point, 2 runs (40 atoms): 23 s (36 k-points) and 24 s (45 k-points) on 4 vCPUs (AMD EPYC).", "r²SCAN single point with band energies, 6 runs (9 k-points, cell with vacuum): from 52 s (120 atoms, bands at 17 k-points) to 70 s (200 atoms, bands at 6 k-points) on 16 vCPUs (AMD EPYC), summing to 5.8 min.", "r²SCAN single point with band energies (40 atoms, 3×3×3 k-mesh, bands at 1 k-point): 10 s on 4 vCPUs (AMD EPYC).", "HSE06 single point with band energies (40 atoms, 3×3×3 k-mesh, bands at 1 k-point): 32 s on 16 vCPUs (AMD EPYC).", "HSE06 single point, 6 runs (4 k-points, cell with vacuum): from 13 min (80 atoms) to 30 min (120 atoms) on 16 vCPUs (AMD EPYC), summing to 2.0 h.", "Together these used 41 vCPU-hours.", "These runs were for 6 cuts of its faces together."]}}